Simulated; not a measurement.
{"formula": "LaZrPd2Sb2", "space_group": "P-3m1", "property": "plasma frequency and Fermi velocity", "method": {"name": "r²SCAN", "program": "The DFT code and BoltzTraP2 26.3.1", "known_error": "In our tests on 28 metals, its plasma frequencies missed the measured ones by 13% in the median and were mostly too high, most of all in the magnets Fe and FeSn, at 1.7 and 2.6 times the measured."}, "notes": ["BoltzTraP2 interpolated the bands from 4469 irreducible k-points. The sums over the Fermi surface are at 300 K, without spin–orbit coupling, averaged over magnetic domains. The plasma frequency is Drude's, unscreened. All electrons are taken to have one mean free path λ, which isn't calculated. Correlations that make electrons heavier are left out.", "These are the figures of the magnetic order that is given, and can change much with that order."], "caution": "Some of these results are doubtful; see the notes after them.", "structure": {"cell": {"a": 4.597, "c": 7.431}, "sites": [["La", "1a", 0, 0, 0], ["Zr", "1b", 0, 0, 0.5], ["Pd", "2d", "1/3", "2/3", 0.3396], ["Sb", "2d", "1/3", "2/3", 0.7378]], "relaxed_in": "r²SCAN", "starting_structure": "a calculated one from the Alexandria database"}, "values": {"plasma_frequency_eV": 1.32, "rms_fermi_velocity_1e5_m_per_s": 2.81, "resistivity_times_mean_free_path_1e-16_ohm_m2": 94.0, "lowest_plasma_frequency_eV": 1.16, "highest_plasma_frequency_eV": 1.4, "resistivity_times_mean_free_path_along_best_axis_1e-16_ohm_m2": 89.6, "resistivity_times_mean_free_path_along_worst_axis_1e-16_ohm_m2": 104}, "ground_state": {"method": "r²SCAN", "program": "dft", "energy_above_hull_meV_per_atom": 44, "magnetic_order": "antiferromagnetic"}, "notes_on_the_results": {"notes": ["The plasma frequency is 1.40 eV in the ab plane and 1.16 along c, with a root mean square of 1.32. On their own k-mesh, these sums have 0.19 states per eV and atom at the Fermi level.", "The resistivity times λ is 89.6 × 10⁻¹⁶ Ω m² in the ab plane and 104 along c, with a harmonic mean of 94.0.", "In this method it has few carriers, whose number rests on a slight overlap of the bands, so these figures are only rough.", "The remaining notes are on the crystal's structure and ground state.", "DFT often gives a metal weak moments that the real one lacks, so this one's may not be real."]}, "run_times": {"this_property": ["r²SCAN single point with band energies, 19 runs (12 atoms, 576 k-points, spin-polarised): from 74 s (bands at 85 k-points) to 2.2 min (bands at 320 k-points) on 16 vCPUs, summing to 32 min.", "BoltzTraP2, band interpolation and Boltzmann transport, 4 runs (12 atoms, 10 bands): from 3 s (85 irreducible k-points) to 13 s (1,566 irreducible k-points) on 4 vCPUs (AMD EPYC), summing to 24 s.", "BoltzTraP2, band interpolation and Boltzmann transport (12 atoms, 10 bands, 4,469 irreducible k-points): 78 s on 32 vCPUs (AMD EPYC).", "Together these used 9.3 vCPU-hours."]}}